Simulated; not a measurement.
{"formula": "PrNpO4", "space_group": "R-3m", "property": "magnetic ground state among collinear orders", "method": {"name": "r²SCAN", "program": "Our DFT code, and our DFT code for spin–orbit coupling", "known_error": "On compounds of Ce, Yb and the actinides in our tests, it told rightly whether a magnet has a net moment or is an antiferromagnet in 29 of 41, and gave moments to 30 of 43 that have no magnetic order."}, "notes": ["The moments are spins alone, and a site's is that within a sphere whose radius is about 0.4 of its atom's shortest bond.", "A label such as O2 counts that element's sites, in the structure's order.", "The values with spin–orbit coupling rest on a further run, with no atom moved and the spins started along c. All the others leave it out. A small change in an actinide's spin doesn't show that the coupling matters little.", "Pr is calculated as trivalent, with its 4f electrons held in the core, so their moment and levels are left out. Its PAW file is pslibrary's, regenerated with an added f projector that was set by agreement with VASP.", "Pr's filled 4f level can really lie above the anions' bands, and narrow the gap greatly.", "A partly filled 5f shell has several states in r²SCAN, and a calculation can end in one that is up to 0.1 eV per atom above the lowest, with another gap and another ranking of the magnetic orders.", "The moments on neptunium are the spins alone, without the orbital moment, which opposes the spin and is usually as large or larger. The real moments on neptunium, and their order, may be quite different, or they may vanish.", "r²SCAN puts the filled 5f levels of neptunium too high and the empty ones too low, so the real gap may be much wider than r²SCAN's, as it was by 1.5 to 2 eV in our tests of three dioxides.", "With spin–orbit coupling a gap in r²SCAN is usually too narrow, so it needn't be nearer the real one than the gap without."], "caution": "Some of these results are doubtful; see the notes after them.", "values": {"magnetic_order_without_4f_moments": "ferromagnetic", "kind_of_order_is_decided_in_this_method": false, "net_moment_without_4f_moments_μB_per_formula_unit": 2.0, "magnetisation_without_4f_moments_T": 0.28, "site_moments_without_4f_moments_μB": {"Np": 1.82, "O2": -0.06}, "with_spin_orbit": {"sizes_of_spin_moments_without_4f_moments_μB": {"Np": 1.7}, "net_spin_moment_without_4f_moments_μB_per_formula_unit": 1.91}, "without_it_on_the_same_k_points": {"sizes_of_spin_moments_without_4f_moments_μB": {"Np": 1.81}, "net_spin_moment_without_4f_moments_μB_per_formula_unit": 2.0}, "list_of_orders_from_another_structure_or_filling": [{"order": "spins opposed in 2/3 of the Np–Np pairs at 3.91 Å, 2/3 at 6.58 Å and 1/3 at 6.78 Å", "energy_meV_per_magnetic_atom": -92}, {"order": "spins opposed in 2/3 of the Np–Np pairs at 3.91 Å, half at 6.58 Å and 1/3 at 6.78 Å", "energy_meV_per_magnetic_atom": -92}, {"order": "spins opposed in 2/3 of the Np–Np pairs at 3.91 Å, 1/3 at 6.58 Å and 1/3 at 6.78 Å", "energy_meV_per_magnetic_atom": -92}, {"order": "spins opposed in 2/3 of the Np–Np pairs at 3.91 Å, 1/3 at 6.58 Å and 2/3 at 6.78 Å", "energy_meV_per_magnetic_atom": -73}, {"order": "parallel spins", "energy_meV_per_magnetic_atom": 0}]}, "structure": {"cell": {"a": 3.927, "c": 18.448}, "sites": [["Pr", "3a", 0, 0, 0], ["Np", "3b", 0, 0, 0.5], ["O", "6c", 0, 0, 0.1352], ["O", "6c", 0, 0, 0.3852]], "relaxed_in": "r²SCAN", "starting_structure": "a calculated one from the Open Quantum Materials Database"}, "ground_state": {"method": "r²SCAN", "program": "Our DFT code, and our DFT code for spin–orbit coupling", "energy_above_hull_meV_per_atom": 0}, "notes_on_the_results": {"notes": ["Opposed spins lay about as low or lower in the rougher runs, and that order may not have been relaxed in the structure by which parallel spins then gained, so the kind of order isn't decided.", "By their coarse meshes of k-points, the list's energies can be several meV off.", "This is the lowest state found from nine collinear starts. The list's distances and energies, per Np, are from rougher runs with fewer k-points, on the structure to which parallel spins first relaxed. With the two compared states relaxed and with the full k-points, the best other state lies 6.2 meV per Np higher. The gap depends on the magnetic order: on the k-points of the final runs in r²SCAN, an order with opposed spins at +6.2 meV per Np has a gap about 0.5 eV wider than the given order's. The list leaves out further states, from −73 up.", "Parallel spins gain 119 meV per Np by a distortion that changes the crystal's symmetry, to which an opposed order led. Much of that gain may come from another filling of the f orbitals, and not from the atoms' moves.", "A distortion to a lower symmetry strains the crystal by up to 1.5% and shifts atoms by up to 0.02 Å, which is averaged out in the structure that is given. Before that averaging, Np has 8 O (2 at 2.12, 4 at 2.32 and 2 at 2.39 Å).", "Another order, which lay 1.4 meV per Np above parallel spins in the rougher runs, has no final run on this state's structure. So their lead may be smaller.", "The list is from before parallel spins gained 119 meV per Np, so its differences hold much of that gain, and aren't couplings of the spins.", "The earlier builds can't add it with PAW files that hold 4f electrons in the core. The runs started from the ground state's moments, but not from its filling of the f orbitals, and may have ended in another. The two runs' gaps are 0.50 eV with the coupling and 0.62 eV without it, and the gap that is given adds that change to the ground state's own. The run with the coupling was started afresh, and also from the state without it. They ended up to 13.1 meV per atom apart, and the lowest is given, though there may be lower states. The spins' common axis was held where it started, and another may be lower in energy."]}}